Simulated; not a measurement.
{"formula": "Ni2CoSb", "space_group": "P4/mmm", "property": "orbital make-up of the electronic states", "method": {"name": "r²SCAN, with Löwdin's projections of the states", "program": "our DFT code", "known_error": "In our tests on 61 crystals, our DFT code and VASP agreed within 0.05 eV on a centre and 1 point on a share nine times in ten, but another choice of orbitals often changes a share by 10 to 60% of itself, and typically moves a centre by 0.1 eV, or by 0.3 for an early metal's d and 0.7 for a metal's p."}, "notes": ["Our DFT code projects the states on free atoms' orbitals, made orthogonal by Löwdin's method, and our own script averages over energy, so counts and shares are approximate.", "A shell's centre is the mean energy of the middle 80% of its filled states, over all its element's atoms, and its marks are the means around their 10% and 90% points. Its count includes its share of the bonds, so a formally empty shell has one too.", "Energies are from the Fermi level, and states are counted down to −12 eV, or −17 for Sb 5s and Sb 5p. A shell may have gaps between its marks, so its centre is a mean and needn't be a level. Weight in a distant band can pull a mark far out, and the centre too.", "Densities of states are of both spins, and are converged to about 5%, except beside narrow peaks and in dips. Those at the Fermi level are averaged over about 0.1 eV, so beside a steep edge they take in its tail.", "The rest of the states lies in shells that aren't named, such as most elements' outer s, or in no orbital, as between the atoms. Most metals' empty p shells aren't projected on, so their neighbours' counts and shares take in part of that weight.", "These states are calculated without spin–orbit coupling, which would split Sb 5p.", "The remaining notes are on the crystal's structure and ground state.", "r²SCAN puts the magnetic metals Cr, Fe and Co too low in energy beside many of their compounds, so one that has been made can seem unstable, most of all where that element is among its competing phases.", "r²SCAN can give a metal moments that are too large, or that the real one lacks, and can choose the wrong order."], "values": {"filled_shells": {"Ni 3d": {"electrons_per_atom": 8.9, "centre_eV": -2.14, "lower_mark_eV": -4.0, "upper_mark_eV": -1.0}, "Co 3d": {"electrons_per_atom": 7.9, "centre_eV": -2.01, "lower_mark_eV": -4.1, "upper_mark_eV": -0.6}, "Sb 5s": {"electrons_per_atom": 1.6, "centre_eV": -10.91, "lower_mark_eV": -12.6, "upper_mark_eV": -4.5}, "Sb 5p": {"electrons_per_atom": 3.6, "centre_eV": -5.25, "lower_mark_eV": -7.4, "upper_mark_eV": -1.9}}, "states_at_the_fermi_level_per_eV_per_atom": 0.31, "mean_states_per_eV_per_atom_in_ranges_from_the_fermi_level": {"−1.5 to 0 eV": 1.54, "−0.3 to 0 eV": 0.45, "0 to 0.3 eV": 0.35, "0 to 1.5 eV": 0.58}, "shares_at_the_fermi_level_percent": {"Ni 3d": 41, "Co 3d": 28, "Sb 5p": 20, "Sb 5s": 2, "the rest": 9}, "states_at_the_fermi_level_per_eV_per_atom_of_its_element": {"Ni 3d": 0.25, "Co 3d": 0.34, "Sb 5s": 0.026, "Sb 5p": 0.24}}, "structure": {"cell": {"a": 3.673, "c": 3.768}, "sites": [["Ni", "2e", 0, 0.5, 0.5], ["Co", "1a", 0, 0, 0], ["Sb", "1c", 0.5, 0.5, 0]], "relaxed_in": "r²SCAN", "starting_structure": "a calculated one from the Alexandria database"}, "ground_state": {"method": "r²SCAN", "program": "our DFT code", "energy_above_hull_meV_per_atom": 148, "magnetic_order": "ferromagnetic"}, "notes_on_the_results": {"notes": ["Within 1.5 eV of the Fermi level the density of states, per eV and atom and averaged over about 0.1 eV, is highest (2.95) at −1.25 eV. It stays above half of that from −2.28 to −1.02 eV, which reaches beyond those 1.5 eV. Within 1.5 eV of the Fermi level it is lowest (0.28) at +0.10 eV."]}, "run_times": {"this_property": ["Our DFT code, r²SCAN single point with density of states (4 atoms, 10×10×10 k-mesh, 5,508-point k-mesh for the density of states, spin-polarised): 65 s on 4 vCPUs (AMD EPYC)."]}}